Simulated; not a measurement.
{"material": "amorphous In₅₇Ga₃₃Si₁₀ oxide", "nominal_atomic_percent": {"Ga": 12.94, "In": 22.35, "O": 60.78, "Si": 3.92}, "how_its_cells_were_made": "The learned potential PET-MAD-S 1.6 cooled 6 melts of about 101 atoms (starting temperature 3300 to 3500 K) at 73 to 77 K/ps, with its pressure corrected to DFT's, to 45% of their starting temperature, and then to 300 K in a few ps. VASP, in r²SCAN+rVV10 without spin, then relaxed each glass's atoms and volume at 0 K. Springs kept the hot anions from pairing. So fast a quench leaves more disorder than a real glass has, and the composition may really crystallise or unmix.", "cell": "Number 2 of 6. One cell's values scatter about the glass's.", "atoms_in_the_cell": {"Ga": 13, "In": 23, "O": 62, "Si": 4}, "structure": {"method": "A learned potential's quench, last relaxed in r²SCAN+rVV10 by our DFT code.", "cubic_cell_side_angstrom": 10.919, "positions_angstrom": {"Ga": [[8.77, 7.31, 8.11], [10.35, 9.91, 2.08], [10.69, 4.95, 8.45], [3.17, 1.3, 10.57], [10.37, 7.83, 10.49], [3.65, 9.8, 8.69], [9.32, 10.8, 10.09], [5.13, 4.02, 6.68], [8.02, 2.63, 0.59], [4.73, 4.38, 9.99], [5.86, 8.07, 9.5], [1.2, 6.56, 5.97], [8.95, 6.02, 5.41]], "In": [[2.01, 4.33, 0.48], [7.97, 3.71, 7.95], [7.85, 5.81, 10.82], [5.07, 2.65, 2.07], [4.52, 9.35, 3.35], [2.08, 1.07, 3.17], [0.46, 9.88, 8.06], [9.45, 8.96, 4.98], [3.26, 1.53, 6.95], [0.05, 4.01, 3.58], [2.12, 9.34, 0.66], [7.77, 0.8, 3.22], [1.67, 7.02, 2.9], [2.31, 6.9, 8.95], [7.3, 4.08, 3.77], [0.72, 2.19, 8.86], [6.36, 0.71, 8.83], [10.47, 1.56, 5.96], [5.93, 10.38, 0.65], [4.79, 6.48, 1.68], [2.12, 9.5, 5.69], [3.41, 4.41, 4.15], [6.8, 1.49, 5.93]], "O": [[3.65, 3.26, 5.91], [9.77, 8.71, 8.89], [9.14, 7.44, 0.94], [7.89, 1.63, 7.87], [6.06, 10.48, 2.66], [5.34, 4.59, 2.96], [1.28, 5.64, 7.57], [6.19, 9.49, 8.15], [2.06, 10.12, 9.6], [10.39, 9.73, 0.26], [0.63, 4.06, 9.86], [9.25, 4.4, 4.6], [0.79, 2.24, 4.43], [3.42, 8.18, 1.92], [10.27, 0.53, 8.73], [9.56, 1.55, 0.26], [1.49, 5.23, 4.57], [8.82, 5.61, 7.28], [8.95, 10.0, 3.18], [1.26, 7.55, 10.68], [8.41, 2.68, 2.38], [5.27, 1.64, 7.33], [0.04, 10.11, 5.81], [1.63, 8.26, 7.42], [10.81, 5.92, 2.38], [6.38, 1.72, 0.68], [9.79, 6.22, 9.55], [8.7, 1.19, 5.09], [3.53, 10.35, 6.98], [9.01, 7.32, 3.7], [4.08, 8.04, 9.03], [7.55, 10.59, 10.26], [1.24, 1.55, 10.87], [0.44, 3.29, 1.64], [5.8, 8.3, 0.4], [6.85, 3.65, 6.06], [3.2, 2.73, 2.92], [2.85, 5.47, 2.09], [5.65, 4.28, 8.43], [5.24, 7.39, 3.64], [2.25, 7.65, 4.82], [5.58, 7.91, 6.17], [7.25, 6.99, 9.15], [6.23, 2.11, 3.87], [10.2, 3.3, 7.61], [1.23, 1.07, 7.07], [3.12, 10.57, 4.23], [6.54, 10.31, 5.56], [0.91, 8.95, 2.45], [5.79, 5.39, 0.23], [0.2, 0.72, 2.21], [7.12, 6.05, 4.95], [4.61, 5.58, 5.6], [8.14, 5.41, 2.03], [3.22, 5.43, 10.05], [10.37, 7.16, 5.85], [8.12, 8.45, 6.61], [3.9, 3.05, 0.24], [2.87, 2.1, 8.93], [8.08, 3.84, 10.14], [4.64, 0.05, 9.91], [3.17, 0.23, 1.28]], "Si": [[9.29, 6.54, 2.32], [5.67, 6.71, 5.08], [0.07, 1.83, 1.02], [6.59, 9.11, 6.61]]}}, "density": {"method": "The volume that VASP's r²SCAN+rVV10 gave after the learned potential's quench.", "known_error": "It was 4% from the measured density (root mean square) in 45 oxide glasses and dense films.", "g_per_cm3": 5.93}, "thermal_conductivity": {"method": "Calculated by the harmonic theory of Allen and Feldman, in r²SCAN+rVV10 without spin, by our plane-wave PAW DFT code. That relaxed the cell's atoms again at its volume, to 0.003 eV/Å, and found its force constants by perturbation theory, at 500 eV and Γ. They were interpolated to 4×4×4 wavevectors, with the long-ranged forces of the Born charges. A mode's diffusivity sums its couplings to the others by the heat flux, and we gave that sum's delta function a Gaussian's standard deviation of 1 meV, which is four spacings of the lower half of the modes. The modes have Bose–Einstein statistics, and the structure is frozen at every temperature. Anharmonicity, the long free paths of sound waves, any electrons' heat and a film's interfaces are left out.", "known_error": "It usually reads low, and it failed its check on films. For about 55 bulk oxide glasses at room temperature, it gave a median 0.8 of the measured value, and 0.65 to 1.1 for eight in ten. About a quarter of those were measured as diffusivities, which we multiplied by our own heat capacities. For 19 oxide and nitride films the median was 0.8 too, but that range was 0.5 to 1.6, and it predicted the changes between one laboratory's films no better than assuming none. In–Zn and In–Ga–Zn oxides read 0.45 to 0.75, and no oxide of Hf or Zr could be checked. Other temperatures are nearly unchecked, and the cold values can be much lower still, as Si₃N₄'s was at 100 K.", "at_300_k_w_per_m_k": 0.75, "along_x_y_and_z_at_300_k_w_per_m_k": [0.706, 0.784, 0.76], "by_temperature_w_per_m_k": {"100 K": 0.435, "150 K": 0.565, "200 K": 0.651, "250 K": 0.71, "300 K": 0.75, "400 K": 0.799, "500 K": 0.825, "600 K": 0.84}}, "dielectric_response": {"method": "Perturbation theory in r²SCAN+rVV10 by our DFT code, on a shifted 2×2×2 mesh, with the ions' part from the harmonic modes at Γ. One soft mode can dominate that part in a cell.", "known_error": "These weren't themselves checked against measurements. In 356 oxide cells both constants were a median 2% above those of a method in VASP, whose static constant erred by about 25% against measured oxides. That one was 1.6 to 1.8 times too high for five of nine films with much La or Zr, and only 0.4 to 0.6 of the four highest measured constants, those of Nb₂O₅, SrTa₂O₆, LaLuO₃ and a bismuth borate.", "electronic_dielectric_constant": 3.95, "static_dielectric_constant": 14.5, "mean_born_charges_e": {"Ga": 2.95, "In": 3.24, "O": -2.04, "Si": 3.35}}, "run_times": ["r²SCAN+rVV10 relaxation, perturbation theory with a field and Allen–Feldman sums in our DFT code (102 atoms): 832 s on 16 vCPUs (Intel Xeon)."]}